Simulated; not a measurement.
{"formula": "La3Pt2Cu2Ge4", "space_group": "Immm", "property": "orbital make-up of the electronic states", "method": {"name": "r²SCAN, with Löwdin's projections of the states", "program": "our DFT code", "known_error": "In our tests on 61 crystals, our DFT code and VASP agreed within 0.05 eV on a centre and 1 point on a share nine times in ten, but another choice of orbitals often changes a share by 10 to 60% of itself, and typically moves a centre by 0.1 eV, or by 0.3 for an early metal's d and 0.7 for a metal's p."}, "notes": ["Our DFT code projects the states on free atoms' orbitals, made orthogonal by Löwdin's method, and our own script averages over energy, so counts and shares are approximate.", "A shell's centre is the mean energy of the middle 80% of its filled states, over all its element's atoms, and its marks are the means around their 10% and 90% points. Its count includes its share of the bonds, so a formally empty shell has one too.", "Energies are from the Fermi level, and states are counted down to −12 eV, or −17 for La 5d, Ge 4s and Ge 4p. A shell may have gaps between its marks, so its centre is a mean and needn't be a level. Weight in a distant band can pull a mark far out, and the centre too.", "Densities of states are of both spins, and are converged to about 5%, except beside narrow peaks and in dips. Those at the Fermi level are averaged over about 0.1 eV, so beside a steep edge they take in its tail.", "The rest of the states lies in shells that aren't named, such as most elements' outer s, or in no orbital, as between the atoms. Most metals' empty p shells aren't projected on, so their neighbours' counts and shares take in part of that weight.", "The d shell of La is wide enough to take in part of the neighbours' states, so its weight in the filled states and at the Fermi level can be too high.", "The f shell of La is empty in the free atom, so its count is mixed in from other states, and its weight in the filled states and at the Fermi level depends much on the projection.", "These states are calculated without spin–orbit coupling, which would split Pt 5d."], "values": {"filled_shells": {"La 5d": {"electrons_per_atom": 2.2, "centre_eV": -2.35, "lower_mark_eV": -7.5, "upper_mark_eV": -0.2}, "La 4f": {"electrons_per_atom": 0.2, "centre_eV": -1.96, "lower_mark_eV": -5.2, "upper_mark_eV": -0.2}, "Pt 5d": {"electrons_per_atom": 8.9, "centre_eV": -3.74, "lower_mark_eV": -5.6, "upper_mark_eV": -1.7}, "Cu 3d": {"electrons_per_atom": 9.7, "centre_eV": -3.36, "lower_mark_eV": -4.0, "upper_mark_eV": -2.6}, "Ge 4s": {"electrons_per_atom": 1.4, "centre_eV": -8.9, "lower_mark_eV": -10.2, "upper_mark_eV": -4.0}, "Ge 4p": {"electrons_per_atom": 3.0, "centre_eV": -2.95, "lower_mark_eV": -5.8, "upper_mark_eV": -0.6}}, "states_at_the_fermi_level_per_eV_per_atom": 0.66, "mean_states_per_eV_per_atom_in_ranges_from_the_fermi_level": {"−1.5 to 0 eV": 0.58, "−0.3 to 0 eV": 0.64, "0 to 0.3 eV": 0.56, "0 to 1.5 eV": 0.41}, "shares_at_the_fermi_level_percent": {"La 5d": 42, "Ge 4p": 23, "Pt 5d": 18, "La 4f": 3, "Cu 3d": 3, "Ge 4s": 2, "the rest": 9}, "states_at_the_fermi_level_per_eV_per_atom_of_its_element": {"La 5d": 1.02, "La 4f": 0.079, "Pt 5d": 0.64, "Cu 3d": 0.12, "Ge 4s": 0.03, "Ge 4p": 0.41}}, "structure": {"cell": {"a": 4.273, "b": 4.349, "c": 24.657}, "sites": [["La", "2a", 0, 0, 0], ["La", "4j", 0.5, 0, 0.149], ["Pt", "4i", 0, 0, 0.248], ["Cu", "4j", 0.5, 0, 0.4043], ["Ge", "4i", 0, 0, 0.4484], ["Ge", "4j", 0.5, 0, 0.306]], "relaxed_in": "r²SCAN", "starting_structure": "a calculated one from the Open Quantum Materials Database"}, "ground_state": {"method": "r²SCAN", "program": "our DFT code", "energy_above_hull_meV_per_atom": 95, "magnetic_order": "none"}, "notes_on_the_results": {"notes": ["Within 1.5 eV of the Fermi level the density of states, per eV and atom and averaged over about 0.1 eV, is highest (0.68) at −1.30 eV. Within 1.5 eV of the Fermi level it is lowest (0.26) at +1.45 eV."]}, "run_times": {"this_property": ["Our DFT code, r²SCAN single point with density of states (11 atoms, 9×9×9 k-mesh, 16×16×16 k-mesh for the density of states): 85 s on 16 vCPUs (AMD EPYC)."]}}